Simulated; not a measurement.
{"formula": "Na4UO2(CO3)3", "space_group": "P-3c1", "property": "orbital make-up of the electronic states", "method": {"name": "r²SCAN, with Löwdin's projections of the states", "program": "our DFT code", "known_error": "In our tests on 61 crystals, our DFT code and VASP agreed within 0.05 eV on a centre and 1 point on a share nine times in ten, but another choice of orbitals often changes a share by 10 to 60% of itself, and typically moves a centre by 0.1 eV, or by 0.3 for an early metal's d and 0.7 for a metal's p."}, "notes": ["Our DFT code projects the states on free atoms' orbitals, made orthogonal by Löwdin's method, and our own script averages over energy, so counts and shares are approximate.", "A shell's centre is the mean energy of the middle 80% of its filled states, over all its element's atoms, and its marks are the means around their 10% and 90% points. Its count includes its share of the bonds, so a formally empty shell has one too.", "What a shell has below the lowest energy that is counted, as in the 2s bands of N, O and F, is left out, so its count can be short.", "Energies are from the valence-band top, and states are counted down to −12 eV. A shell may have gaps between its marks, so its centre is a mean and needn't be a level. Weight in a distant band can pull a mark far out, and the centre too.", "In reality the 5f states of U are much changed by spin–orbit coupling and by correlation, which are left out, so their figures are only a rough guide.", "The shares of the highest filled and the lowest empty state are means over any states that are degenerate with them. Those within 0.3 eV can differ, since a flatter band nearby can outweigh that state.", "The rest of the states lies in shells that aren't named, such as most elements' outer s, or in no orbital, as between the atoms. Most metals' empty p shells aren't projected on, so their neighbours' counts and shares take in part of that weight.", "The d shell of U is wide enough to take in part of the neighbours' states, so its weight in the filled states can be too high.", "The remaining notes are on the crystal's structure and ground state.", "Where empty 5f levels set the gap, that in r²SCAN can be far narrower than a hybrid functional's, and we haven't tested it against measurement.", "With spin–orbit coupling a gap in r²SCAN is usually too narrow, so it needn't be nearer the real one than the gap without."], "caution": "The crystal's structure or ground state is in some doubt; see the notes after the results.", "structure": {"cell": {"a": 9.31, "c": 12.814}, "sites": [["Na", "2a", 0, 0, 0.25], ["Na", "2b", 0, 0, 0], ["Na", "12g", 0.1277, 0.4359, 0.1248], ["U", "4d", "1/3", "2/3", 0.3702], ["C", "12g", 0.0749, 0.3275, 0.8717], ["O", "4d", "1/3", "2/3", 0.0131], ["O", "4d", "1/3", "2/3", 0.2272], ["O", "12g", 0.036, 0.2142, 0.6224], ["O", "12g", 0.0453, 0.4493, 0.8821], ["O", "12g", 0.1443, 0.3749, 0.3558]], "relaxed_in": "r²SCAN", "starting_structure": "a measured one from the Crystallography Open Database"}, "values": {"filled_shells": {"U 6d": {"electrons_per_atom": 1.7, "centre_eV": -3.53, "lower_mark_eV": -6.0, "upper_mark_eV": -1.1}, "U 5f": {"electrons_per_atom": 2.5, "centre_eV": -1.63, "lower_mark_eV": -3.4, "upper_mark_eV": -0.3}, "C 2p": {"electrons_per_atom": 1.4, "centre_eV": -5.35, "lower_mark_eV": -5.9, "upper_mark_eV": -4.6}, "O 2p": {"electrons_per_atom": 4.7, "centre_eV": -2.47, "lower_mark_eV": -6.1, "upper_mark_eV": -0.4}}, "shares_within_0.3_eV_of_the_valence_band_top_percent": {"O 2p": 90, "U 5f": 5, "U 6d": 2, "the rest": 3}, "shares_within_0.3_eV_of_the_conduction_band_bottom_percent": {"U 5f": 96, "O 2p": 3, "the rest": 1}, "shares_of_the_highest_filled_state_percent": {"O 2p": 94, "U 6d": 3, "U 5f": 1, "the rest": 3}, "shares_of_the_lowest_empty_state_percent": {"U 5f": 96, "O 2p": 4, "the rest": 1}}, "ground_state": {"method": "r²SCAN", "program": "our DFT code", "energy_above_hull_meV_per_atom": 0, "magnetic_order": "none"}, "notes_on_the_results": {"notes": ["The remaining notes are on the crystal's structure and ground state.", "The ground state's band edges weren't searched for again with spin–orbit coupling, so its gap with that may be too wide."]}, "run_times": {"this_property": ["Our DFT code, r²SCAN single point with density of states (76 atoms, 3×3×3 k-mesh, 245-point k-mesh for the density of states): 5.1 min on 16 vCPUs (Intel Xeon)."]}}